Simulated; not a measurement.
{"formula": "Ni5(TeO3)4Cl2", "space_group": "C2/c", "property": "magnetic ground state among collinear orders", "method": {"name": "r²SCAN+U+rVV10 (U = 2.4 eV on Ni)", "program": "dft", "known_error": "On oxides and halides with a U in our tests, it told rightly whether a magnet has a net moment or is an antiferromagnet in 158 of 184, missed measured ordered moments by 0.3 μB on average, and gave an order to 10 of 11 that really have none. Its competing phases and elements may have used any of our builds. Put on one zero, their energies agreed within 0.13 meV per atom in nine of ten, but about one magnetic run in fifty ended in another state."}, "notes": ["The moments are spins alone, and a site's is that within a sphere whose radius is about 0.4 of its atom's shortest bond.", "A label such as Ni1 counts that element's sites, in the structure's order.", "The values with spin–orbit coupling rest on a further run, with no atom moved and the spins started along c. All the others leave it out.", "In our tests on oxides of divalent Mn or Ni, the gap in r²SCAN with a U was mostly too narrow, by up to 1.8 eV."], "caution": "Some of these results are doubtful; see the notes after them.", "values": {"magnetic_order": "antiferromagnetic", "kind_of_order_is_decided_in_this_method": true, "net_moment_μB_per_formula_unit": 0.0, "site_moments_μB": {"Ni1": [1.7, -1.7], "Ni2": [1.69, -1.69], "Ni3": [1.68, -1.68], "Cl": [0.03, -0.03], "O1": [0.03, -0.03], "O4": [0.04, -0.04], "O5": [0.06, -0.06], "O6": [0.03, -0.03]}, "with_spin_orbit": {"sizes_of_spin_moments_μB": {"Ni": 1.69}}, "without_it_on_the_same_k_points": {"sizes_of_spin_moments_μB": {"Ni": 1.69}}, "list_of_orders": [{"order": "the ground state's order (spins opposed in none of the Ni2–Ni3 pairs at 2.79 Å, all of the Ni1–Ni3 pairs at 2.97 Å, half of the Ni2–Ni2 pairs at 4.38 Å and all of the Ni3–Ni3 pairs at 5.69 Å)", "energy_meV_per_magnetic_atom": -6.5}, {"order": "spins opposed in none of the Ni2–Ni3 pairs at 2.79 Å, all of the Ni1–Ni3 pairs at 2.97 Å, half of the Ni2–Ni2 pairs at 4.38 Å and none of the Ni3–Ni3 pairs at 5.69 Å", "energy_meV_per_magnetic_atom": -6.1}, {"order": "spins opposed in none of the Ni2–Ni3 pairs at 2.79 Å, half of the Ni1–Ni3 pairs at 2.97 Å, half of the Ni2–Ni2 pairs at 4.38 Å and all of the Ni3–Ni3 pairs at 5.69 Å", "energy_meV_per_magnetic_atom": -5.6}, {"order": "spins opposed in all of the Ni2–Ni3 pairs at 2.79 Å, none of the Ni1–Ni3 pairs at 2.97 Å, none of the Ni2–Ni2 pairs at 4.38 Å and none of the Ni3–Ni3 pairs at 5.69 Å", "energy_meV_per_magnetic_atom": -4.7}, {"order": "parallel spins", "energy_meV_per_magnetic_atom": 0}]}, "structure": {"cell": {"a": 19.303, "b": 5.229, "c": 16.206, "beta": 124.87}, "sites": [["Ni", "4e", 0, 0.2402, 0.25], ["Ni", "8f", 0.0087, 0.2196, 0.6211], ["Ni", "8f", 0.0909, 0.2139, 0.4723], ["Te", "8f", 0.1279, 0.3202, 0.1384], ["Te", "8f", 0.1501, 0.2908, 0.8793], ["Cl", "8f", 0.2394, 0.3047, 0.5949], ["O", "8f", 0.0414, 0.1661, 0.144], ["O", "8f", 0.0655, 0.4908, 0.3688], ["O", "8f", 0.0713, 0.3786, 0.5689], ["O", "8f", 0.0776, 0.0132, 0.8544], ["O", "8f", 0.0977, 0.1481, 0.0196], ["O", "8f", 0.117, 0.3382, 0.749]], "relaxed_in": "r²SCAN+U+rVV10 (U = 2.4 eV on Ni)", "starting_structure": "a measured one from the Crystallography Open Database"}, "ground_state": {"method": "r²SCAN+U+rVV10", "program": "dft", "energy_above_hull_meV_per_atom": 11}, "notes_on_the_results": {"notes": ["By their coarse meshes of k-points, the list's energies can be several meV off.", "Spins are parallel out to 2.79 Å, and opposed in all of the Ni1–Ni3 pairs at 2.97 Å and in all of the Ni1–Ni2 pairs at 3.25 Å.", "This is the lowest state found from 79 collinear starts. The list's distances and energies, per Ni, are from rougher runs with fewer k-points, on the structure relaxed from parallel spins. With the two compared states relaxed and with the full k-points, this state lies 6.6 meV per Ni below parallel spins. The list leaves out further states, from −5.3 up."]}}